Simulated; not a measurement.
{"material": "amorphous Hf₆₂Zr₁₆Al₁₁La₁₁ oxide", "family": "amorphous high-κ oxides", "design": {"base": "Hf", "second": "Al", "second_percent": 11, "third": "La", "third_percent": 11, "fourth": "Zr", "fourth_percent": 16, "nitrogen": 0}, "nominal_atomic_percent": {"Al": 3.81, "Hf": 21.45, "La": 3.81, "O": 65.4, "Zr": 5.54}, "method": "One cell of this glass, which learned potentials quenched from the melt and DFT then relaxed. One cell's values scatter about the glass's. Springs kept the hot anions from pairing. So fast a quench leaves more disorder than a real glass has, and the composition may really crystallise or unmix. VASP then calculated the cells in r²SCAN+rVV10 at one k-point, without spin. A cell counts as relaxed if no force is over 0.15 eV/Å. A learned potential proposes how the ions follow a strain or a field, and directions in which it slides are pinned. That can leave one cell's modulus a fifth too high. The moduli are Voigt's averages, an upper bound. Neighbours are counted within 1.32 times the cation's usual distance to its three nearest anions, and their means are over the cations. The mean bond length averages each kind of bond's median. The formation energy is from the elements' crystals and molecules, whose runs had their own cutoff and k-meshes, with no correction. The electrons' responses are plain r²SCAN's. The spectrum is of independent electrons on a finer mesh, with the empty bands raised by HSE06's shift. Tauc's line is fitted where α is 30,000 to 200,000 per cm, and no gap is given where it ends well below the cells' lowest transitions. The index is at 633 nm, from ε∞ in a finite field, with that spectrum's dispersion.", "check_against_measurements": {"summary": "Against measurements on dense films and bulk glasses of oxides and oxynitrides, this method's mean error, and its root-mean-square error in a change, were: density 1% low and 5% (45 cases); Young's modulus 18% low and 21% (29 cases); index 1% high and 3% (34 cases); dielectric constant κ 3% low and 37% (76 cases); Tauc gap 13% low and 23% (31 cases, and 1 with no value). Over amorphous materials of all sorts, they were 1% high and 2% for 50 bond lengths, and 1% high and 13% for 53 coordination numbers. No formation energy or thermal conductivity was compared.", "properties": {"density": {"bar": "met", "least_change_taken_as_resolved": "12%"}, "Young's modulus": {"bar": "missed, with an error in a change of 21% (23% among films), against a bar of 11% and 64% for predicting no change", "least_change_taken_as_resolved": "26%"}, "refractive index": {"bar": "missed, with an error in a change of 4.1% among films, against a bar of 3.5% and 19% for predicting no change", "least_change_taken_as_resolved": "7%"}, "dielectric constant κ": {"bar": "missed, with an error in a change of 37% (45% among films), against a bar of 15% and 90% for predicting no change", "least_change_taken_as_resolved": "57%"}, "Tauc gap": {"bar": "missed, with an error in a change of 23%, against a bar of 9% and 39% for predicting no change", "least_change_taken_as_resolved": "26%"}, "mean bond length": {"bar": "missed, with an error in a change of 2.7% among films, against a bar of 2% and 22% for predicting no change", "least_change_taken_as_resolved": "4%"}, "mean coordination number": {"bar": "missed, with an error in a change of 13% (15% among films), against a bar of 10% and 69% for predicting no change", "least_change_taken_as_resolved": "17%"}}}, "atoms_in_the_cell": {"Al": 4, "Hf": 21, "La": 4, "O": 64, "Zr": 5}, "density_g_per_cm3": 7.606, "youngs_modulus_gpa": 114.796, "mean_coordination": 6.206, "mean_bond_length_angstrom": 2.135, "formation_energy_ev_per_atom": -3.676, "static_dielectric_constant": 18.518, "refractive_index": 2.022, "tauc_gap_ev": 5.536, "bulk_modulus_gpa": 113.529, "shear_modulus_gpa": 43.109, "electronic_dielectric_constant": 3.977, "hse06_gap_between_levels_at_gamma_ev": 5.469, "failures": [], "structure_from_the_learned_potential": {"cubic_cell_side_angstrom": 10.895, "positions_angstrom": {"Al": [[3.948, 8.801, 2.741], [8.902, 9.169, 0.32], [9.164, 1.34, 10.575], [4.034, 4.036, 0.088]], "Hf": [[3.354, 0.888, 0.363], [9.039, 9.588, 4.734], [6.685, 10.615, 6.527], [1.265, 2.338, 6.4], [9.397, 6.781, 6.41], [1.252, 8.257, 4.758], [2.222, 10.819, 8.597], [4.709, 2.245, 7.815], [3.623, 8.196, 9.909], [2.6, 2.582, 2.969], [6.356, 6.935, 4.441], [6.059, 6.703, 0.711], [3.761, 0.33, 5.029], [0.106, 7.491, 9.75], [6.271, 0.344, 9.927], [7.425, 8.3, 8.894], [10.039, 10.14, 7.778], [1.747, 5.752, 6.984], [9.02, 2.026, 4.555], [0.051, 4.804, 4.228], [4.001, 8.092, 6.491]], "La": [[2.126, 6.249, 1.67], [5.993, 5.326, 8.204], [0.358, 10.261, 2.03], [6.812, 0.084, 2.395]], "O": [[5.772, 7.12, 6.454], [8.087, 6.581, 7.99], [8.458, 9.179, 2.103], [0.134, 6.628, 7.887], [1.86, 4.367, 2.965], [2.262, 4.361, 0.04], [10.634, 5.484, 10.235], [0.038, 6.264, 2.872], [8.821, 5.232, 1.718], [1.94, 1.062, 1.827], [6.626, 1.508, 8.142], [8.43, 7.519, 4.645], [3.345, 6.618, 8.011], [1.987, 7.227, 10.383], [9.187, 0.866, 8.842], [8.128, 7.227, 0.024], [4.425, 5.513, 0.934], [9.37, 8.85, 9.348], [5.584, 7.441, 9.644], [7.616, 2.93, 5.922], [10.55, 8.989, 6.102], [4.681, 7.835, 4.004], [6.925, 7.031, 2.476], [7.489, 1.474, 0.153], [1.536, 4.214, 5.575], [4.372, 8.153, 1.087], [2.485, 9.613, 5.542], [10.318, 3.063, 3.552], [3.896, 2.683, 1.227], [3.036, 1.339, 7.069], [5.022, 3.83, 6.647], [5.422, 1.291, 5.943], [8.219, 9.063, 7.035], [7.28, 9.633, 10.599], [10.187, 2.59, 6.324], [6.02, 5.043, 4.27], [3.486, 9.232, 8.186], [9.549, 0.322, 3.61], [1.421, 3.834, 8.023], [0.658, 0.602, 7.43], [10.452, 8.136, 0.779], [4.268, 10.472, 3.231], [6.201, 9.842, 8.351], [2.695, 6.923, 5.535], [9.28, 5.107, 5.446], [9.789, 10.791, 0.398], [4.575, 3.61, 9.354], [10.532, 8.723, 3.592], [5.167, 0.14, 0.713], [4.926, 9.815, 5.988], [7.073, 9.972, 4.575], [6.693, 5.08, 10.581], [2.195, 8.462, 2.888], [1.908, 1.48, 4.639], [4.269, 2.273, 3.968], [9.954, 2.918, 10.704], [2.684, 9.955, 10.571], [7.245, 2.094, 3.545], [8.752, 0.424, 6.151], [1.802, 1.594, 9.9], [4.267, 0.85, 9.332], [0.787, 9.342, 8.773], [0.381, 6.547, 5.49], [8.245, 3.957, 8.74]], "Zr": [[8.538, 2.444, 7.614], [9.127, 7.161, 2.307], [5.918, 3.17, 4.803], [8.717, 4.839, 10.714], [0.891, 3.503, 9.923]]}}, "structure_relaxed_by_dft": {"cubic_cell_side_angstrom": 10.875, "positions_angstrom": {"Al": [[3.937, 8.804, 2.747], [8.88, 9.117, 0.305], [9.156, 1.32, 10.545], [4.031, 4.028, 0.103]], "Hf": [[3.342, 0.885, 0.366], [9.019, 9.57, 4.733], [6.665, 10.596, 6.507], [1.258, 2.326, 6.39], [9.395, 6.752, 6.416], [1.245, 8.224, 4.748], [2.223, 10.799, 8.577], [4.701, 2.236, 7.8], [3.623, 8.193, 9.897], [2.568, 2.569, 2.966], [6.359, 6.967, 4.444], [6.054, 6.71, 0.71], [3.74, 0.348, 5.029], [0.113, 7.474, 9.722], [6.261, 0.345, 9.9], [7.407, 8.279, 8.861], [10.029, 10.111, 7.764], [1.766, 5.721, 6.959], [8.991, 2.031, 4.539], [0.071, 4.79, 4.215], [3.994, 8.086, 6.462]], "La": [[2.124, 6.247, 1.662], [5.954, 5.325, 8.197], [0.339, 10.237, 2.024], [6.829, 0.09, 2.369]], "O": [[5.793, 7.162, 6.463], [8.082, 6.553, 7.992], [8.447, 9.161, 2.093], [0.155, 6.602, 7.873], [1.851, 4.368, 2.96], [2.261, 4.354, 0.047], [10.62, 5.465, 10.213], [0.06, 6.283, 2.894], [8.816, 5.233, 1.725], [1.919, 1.053, 1.818], [6.615, 1.513, 8.126], [8.435, 7.494, 4.64], [3.363, 6.595, 7.978], [1.986, 7.217, 10.355], [9.157, 0.849, 8.817], [8.093, 7.237, 0.017], [4.417, 5.515, 0.932], [9.356, 8.818, 9.32], [5.578, 7.431, 9.622], [7.591, 2.925, 5.91], [10.538, 8.952, 6.095], [4.665, 7.852, 4.027], [6.912, 7.035, 2.483], [7.486, 1.464, 0.156], [1.56, 4.189, 5.549], [4.381, 8.151, 1.1], [2.47, 9.591, 5.528], [10.31, 3.05, 3.537], [3.882, 2.676, 1.242], [3.029, 1.324, 7.043], [4.991, 3.835, 6.645], [5.416, 1.302, 5.929], [8.212, 9.044, 7.01], [7.27, 9.618, 10.57], [10.165, 2.579, 6.3], [6.019, 5.07, 4.298], [3.478, 9.215, 8.169], [9.491, 0.324, 3.585], [1.433, 3.815, 7.998], [0.65, 0.601, 7.422], [10.43, 8.098, 0.774], [4.248, 10.476, 3.226], [6.189, 9.829, 8.328], [2.693, 6.899, 5.51], [9.269, 5.08, 5.449], [9.776, 10.742, 0.371], [4.572, 3.595, 9.349], [10.511, 8.716, 3.591], [5.162, 0.139, 0.705], [4.9, 9.825, 5.988], [7.043, 9.906, 4.566], [6.683, 5.071, 10.586], [2.187, 8.457, 2.879], [1.874, 1.464, 4.627], [4.227, 2.293, 3.988], [9.935, 2.898, 10.685], [2.68, 9.936, 10.551], [7.214, 2.098, 3.533], [8.726, 0.425, 6.124], [1.808, 1.596, 9.875], [4.256, 0.849, 9.31], [0.79, 9.315, 8.751], [0.388, 6.509, 5.488], [8.226, 3.943, 8.737]], "Zr": [[8.525, 2.443, 7.595], [9.114, 7.155, 2.332], [5.893, 3.182, 4.789], [8.704, 4.807, 10.701], [0.888, 3.502, 9.903]]}}, "run_times": ["melt and quench on the learned potential PET-MAD-S 1.6 (with VASP's single points, to correct its pressure), 6 runs (96 to 104 atoms): 5,576 to 10,430 s each on 4 vCPUs (AMD EPYC, Intel Xeon).", "r²SCAN+rVV10 relaxation in VASP, 6 runs (96 to 104 atoms): 263 to 2,512 s each on 16 vCPUs (AMD EPYC, Intel Xeon).", "r²SCAN response to a field in VASP, 4 runs (96 to 104 atoms): 1,051 to 4,422 s each on 16 vCPUs (AMD EPYC, Intel Xeon).", "r²SCAN+rVV10 force constants in VASP, 4 runs (96 to 104 atoms): 767 to 1,881 s each on 16 vCPUs (AMD EPYC).", "r²SCAN+rVV10 elastic constants in VASP, 6 runs (96 to 104 atoms): 904 to 2,522 s each on 16 vCPUs (AMD EPYC, Intel Xeon).", "HSE06 levels in VASP, 4 runs (96 to 104 atoms): 255 to 410 s each on 16 vCPUs (AMD EPYC, Intel Xeon).", "r²SCAN optical spectrum in VASP, 4 runs (96 to 104 atoms): 754 to 1,362 s each on 16 vCPUs (AMD EPYC)."]}